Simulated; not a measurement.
{"material": "amorphous SiO₂/largely crystalline HfO₂ with an oxide layer of Te, at 10.9×10¹⁴ cations/cm²", "family": "thinner and thicker dipole layers between amorphous silica and largely crystalline hafnia", "design": {"dopant": "Te", "codopant": null, "share": 50, "cations": 12}, "added_cations_1e14_per_cm2": {"Te": 10.88}, "method": "Learned potentials made this structure. NEP89 quenched the two films, and PET-MAD relaxed them, and then, with every mass set to 25 u, melted the middle of the stack at 5000 K, held it at 3200 K for 4.5 ps, cooled it to 1400 K in 9 ps and then to 100 K, and relaxed it. r²SCAN at 500 eV (PAW, Γ point, dipole correction) then relaxed it for up to 12 steps, towards 0.12 eV/Å. Atoms tagged 0 stayed where the potentials put them, and those tagged 2 moved as one body. The undoped stacks' and crystalline oxides' values were calculated beforehand in the DFT code, with the same PAW files. A threshold shift is the vacuum step of a blank, which is the same stack with a layer of HfO₂, less this stack's. The blank's layer has as many cations as this one. What HSE06 adds to the blank is taken from a blank with eight. No cell was tested for whether bonds still join the silica to the hafnia.", "check_against_measurements": "At this dose the method failed its check. With La, Al and Y, mean shifts from the blank were 0.37 V off, where predicting no shift gives 0.29, though the three came out in the measured order. From the stack with no layer, which wasn't the check's zero, they were 0.20 V off. The measured values were interpolated or scaled from other doses, and the other elements and quantities are unchecked at this one. No measured shift was compared for Te.", "limits": "There is no silicon channel, gate metal or fixed charge, and the layer was put at the interface by hand. The potentials have no explicit long-range electrostatics. PET-MAD's energies favour large dipoles more than r²SCAN's do, so it probably exaggerates differences between layers. The slab's free faces can set its gap. The melt's height is fixed by an assumed volume for each oxide, which the added thickness mostly repeats.", "note": "This is one small glass. Its step scatters from glass to glass by 0.6 to 1.2 V, depending on the layer, so only the mean of many is a prediction. A state's shares are as the DFT code divides it among the atoms, and another division would give other shares.", "zero_of_the_shifts": "The blank only adds HfO₂ to HfO₂, which should shift nothing, yet its vacuum step lies 0.41 ± 0.05 V from that of the stack with no layer, for an unknown cause. So the zero of these shifts is unsure by about that much, and those from the blank were mostly more negative than the measured ones.", "threshold_shift_of_all_cells_V": {"mean": -0.941, "standard_error": 0.08, "cells": 128, "mean_from_the_stack_with_no_layer": -0.531}, "r2SCAN": {"vacuum_step_hafnia_less_silica_eV": -0.806, "slab_gap_eV": 3.163, "highest_filled_state_shares": {"O": 0.75, "Si": 0.0, "Hf": 0.04, "Te": 0.21}, "lowest_empty_state_shares": {"O": 0.42, "Si": 0.0, "Hf": 0.04, "Te": 0.53}, "threshold_shift_V": -0.54, "largest_force_left_eV_per_angstrom": 0.1, "dopants": {"Te": {"effective_coordination_number": 3.42, "oxygen_bond_angstrom": 1.93, "share_of_its_oxygens_on_Si": 0.26, "share_of_its_oxygens_on_Hf": 0.59}}, "Si_O_Si_bridges": 43, "oxygens_on_one_Si": 10, "O_O_bonds": 0}, "HSE06_on_that_structure": {"vacuum_step_hafnia_less_silica_eV": -0.832, "slab_gap_eV": 3.982}, "structure_from_the_learned_potentials": {"cell_angstrom": [10.5, 10.5, 32.0], "elements": "O Si Si Si O O O Si O O O O O O O Si O O Si Si O O Si O O Si O O Si O Si O Si O Si O O O Si O O O O O Si Si O O O Si O O O O Si O O Si O O O O O Si O Si O Si Si Si O O O O Hf O O O Hf Hf O Hf O Hf Hf O O Hf O O O O Hf O O O O Hf Hf O O O Hf O O Hf O O O O Hf O Hf Hf O O Hf Hf Hf O O O O O O O O O Hf O O Hf Hf Hf Hf O O O O Hf O O O O O O Te O Te Te O Te Te O O Te O O O O Te Te O O O Te O O O Te O O O Te Te O O O O O", "tags": "000101011001010100111011011100010111100000010000100101010111101011000101121212111112222212121112122222221121222112121211212212111121221211222111111111111111111111111111111111111111", "positions_angstrom": [[7.743, 0.365, 5.65], [9.655, 6.299, 8.268], [7.18, 1.645, 6.525], [8.433, 6.719, 11.1], [1.966, 5.513, 5.852], [2.421, 3.38, 9.757], [10.245, 7.582, 7.483], [2.243, 9.715, 10.406], [2.8, 0.765, 10.532], [6.762, 8.245, 5.455], [7.498, 1.3, 8.103], [0.52, 1.99, 11.056], [8.402, 5.485, 7.618], [8.532, 8.202, 11.758], [0.429, 5.288, 8.19], [9.654, 4.96, 13.317], [3.124, 0.401, 6.876], [3.268, 7.054, 7.614], [10.486, 0.616, 11.763], [2.006, 5.761, 14.122], [6.882, 6.428, 10.814], [9.973, 4.476, 5.898], [5.352, 6.107, 11.14], [1.656, 9.335, 18.2], [5.882, 6.712, 7.443], [4.01, 9.976, 14.977], [4.773, 7.023, 12.321], [7.079, 9.862, 10.162], [1.796, 0.036, 7.746], [5.55, 1.588, 6.325], [4.544, 6.226, 8.201], [0.778, 9.833, 11.148], [3.195, 3.532, 8.292], [9.279, 6.758, 9.742], [0.061, 2.234, 14.24], [8.91, 5.83, 14.467], [9.19, 7.32, 19.667], [1.057, 1.199, 8.64], [6.973, 10.341, 8.652], [4.412, 6.795, 5.316], [4.245, 4.676, 7.818], [9.366, 8.758, 5.464], [4.045, 2.17, 8.401], [3.258, 4.735, 14.002], [7.913, 9.271, 6.044], [8.308, 4.665, 6.221], [7.144, 5.593, 5.417], [2.264, 9.379, 8.792], [9.57, 3.344, 13.578], [2.872, 6.86, 6.036], [5.365, 10.351, 8.294], [4.545, 6.406, 9.784], [7.734, 9.245, 7.693], [3.038, 8.566, 11.187], [6.051, 6.814, 5.831], [2.429, 7.189, 13.477], [7.751, 3.126, 6.195], [7.818, 9.674, 11.595], [8.926, 0.358, 11.543], [8.111, 7.155, 16.707], [3.616, 8.972, 16.194], [1.903, 3.441, 7.28], [0.706, 5.338, 13.257], [0.908, 4.65, 6.758], [3.098, 0.834, 15.05], [3.53, 8.018, 12.633], [0.64, 10.018, 6.775], [0.274, 8.526, 6.284], [4.538, 0.976, 7.443], [1.738, 1.911, 9.981], [1.712, 7.989, 5.646], [6.389, 8.335, 18.894], [0.804, 0.592, 22.914], [2.204, 5.782, 24.863], [10.092, 2.263, 22.541], [10.177, 2.287, 24.656], [8.128, 4.636, 16.83], [2.205, 9.282, 24.866], [4.786, 2.333, 22.57], [5.017, 5.702, 22.522], [6.202, 3.598, 13.996], [2.19, 4.188, 21.479], [3.871, 9.305, 13.515], [3.671, 9.281, 26.263], [6.335, 0.538, 25.161], [7.45, 2.289, 24.864], [4.922, 5.787, 24.679], [6.335, 7.536, 25.162], [5.213, 7.097, 20.786], [4.966, 0.535, 26.636], [6.245, 2.308, 21.156], [7.781, 4.038, 26.68], [9.951, 9.482, 22.465], [8.877, 4.382, 19.617], [3.721, 4.025, 22.835], [7.448, 9.288, 24.866], [8.775, 2.142, 20.696], [3.67, 2.281, 26.263], [8.927, 2.286, 26.244], [10.22, 7.537, 26.611], [7.779, 0.539, 26.679], [10.176, 5.786, 24.656], [3.669, 5.781, 26.261], [4.922, 9.287, 24.68], [10.088, 1.857, 15.75], [10.192, 9.032, 19.092], [2.522, 7.531, 26.68], [6.062, 0.6, 23.045], [2.523, 4.031, 26.679], [4.966, 7.533, 26.637], [1.091, 0.532, 25.144], [1.573, 2.116, 17.82], [7.496, 7.7, 20.714], [1.09, 4.031, 25.141], [3.535, 0.614, 22.866], [2.522, 0.531, 26.684], [9.585, 5.935, 22.616], [8.927, 5.785, 26.244], [7.427, 3.947, 21.16], [7.131, 5.988, 19.168], [10.221, 4.033, 26.612], [0.809, 7.599, 22.913], [10.218, 0.536, 26.612], [4.966, 4.035, 26.638], [0.53, 5.646, 21.279], [4.923, 2.288, 24.68], [3.027, 8.779, 21.999], [7.003, 0.634, 19.171], [4.904, 9.361, 22.566], [5.726, 7.518, 23.138], [2.205, 2.28, 24.866], [9.074, 5.991, 18.091], [1.09, 7.532, 25.142], [8.926, 9.286, 26.244], [7.334, 0.579, 21.217], [7.449, 5.787, 24.865], [8.894, 3.953, 22.599], [0.981, 3.752, 23.049], [7.78, 7.536, 26.678], [6.335, 4.037, 25.162], [10.176, 9.286, 24.656], [3.247, 2.381, 21.058], [7.605, 5.895, 21.726], [0.649, 2.826, 20.649], [8.766, 0.636, 22.727], [7.349, 9.826, 16.824], [2.191, 4.875, 17.664], [8.959, 5.431, 11.938], [5.774, 2.942, 12.365], [0.828, 0.738, 16.837], [2.641, 6.804, 17.865], [9.906, 2.827, 19.192], [5.965, 10.002, 18.124], [3.997, 2.319, 12.893], [0.021, 7.512, 17.645], [7.33, 5.887, 15.568], [0.688, 9.182, 20.838], [6.789, 9.926, 12.792], [9.938, 0.304, 18.085], [6.202, 4.037, 23.019], [3.433, 2.84, 14.669], [7.236, 9.553, 14.8], [2.695, 4.768, 19.498], [0.156, 0.871, 13.365], [6.565, 7.819, 14.658], [1.871, 7.423, 21.24], [5.56, 0.009, 15.081], [0.347, 4.759, 18.072], [5.174, 4.514, 11.452], [5.262, 6.026, 19.233], [1.557, 2.876, 14.369], [1.583, 5.945, 15.69], [8.809, 9.658, 20.561], [1.743, 8.074, 16.693], [2.746, 0.481, 21.104], [4.488, 10.457, 20.593], [5.383, 4.625, 20.555], [8.79, 7.815, 22.485], [3.027, 6.085, 22.042], [6.543, 9.27, 21.455]]}, "structure_after_r2SCAN": {"cell_angstrom": [10.5, 10.5, 32.0], "elements": "O Si Si Si O O O Si O O O O O O O Si O O Si Si O O Si O O Si O O Si O Si O Si O Si O O O Si O O O O O Si Si O O O Si O O O O Si O O Si O O O O O Si O Si O Si Si Si O O O O Hf O O O Hf Hf O Hf O Hf Hf O O Hf O O O O Hf O O O O Hf Hf O O O Hf O O Hf O O O O Hf O Hf Hf O O Hf Hf Hf O O O O O O O O O Hf O O Hf Hf Hf Hf O O O O Hf O O O O O O Te O Te Te O Te Te O O Te O O O O Te Te O O O Te O O O Te O O O Te Te O O O O O", "tags": "000101011001010100111011011100010111100000010000100101010111101011000101121212111112222212121112122222221121222112121211212212111121221211222111111111111111111111111111111111111111", "positions_angstrom": [[7.743, 0.365, 5.65], [9.655, 6.299, 8.268], [7.18, 1.645, 6.525], [8.524, 6.763, 11.123], [1.966, 5.513, 5.852], [2.429, 3.407, 9.746], [10.245, 7.582, 7.483], [2.321, 9.756, 10.412], [2.859, 0.81, 10.476], [6.762, 8.245, 5.455], [7.498, 1.3, 8.103], [0.585, 2.027, 11.067], [8.402, 5.485, 7.618], [8.556, 8.262, 11.728], [0.429, 5.288, 8.19], [9.856, 5.153, 13.428], [3.124, 0.401, 6.876], [3.268, 7.054, 7.614], [10.569, 0.669, 11.804], [2.244, 5.946, 14.227], [7.011, 6.328, 10.816], [9.973, 4.476, 5.898], [5.453, 6.152, 11.129], [2.026, 9.689, 18.236], [5.882, 6.712, 7.443], [4.266, 10.141, 14.959], [4.99, 7.172, 12.277], [7.097, 9.922, 10.18], [1.796, 0.036, 7.746], [5.55, 1.588, 6.325], [4.544, 6.226, 8.201], [0.901, 9.882, 11.243], [3.195, 3.532, 8.292], [9.335, 6.772, 9.744], [0.21, 2.384, 14.254], [9.119, 6.01, 14.591], [9.54, 7.769, 19.797], [1.057, 1.199, 8.64], [6.973, 10.341, 8.652], [4.412, 6.795, 5.316], [4.245, 4.676, 7.818], [9.366, 8.758, 5.464], [4.045, 2.17, 8.401], [3.438, 4.856, 14.08], [7.913, 9.271, 6.044], [8.308, 4.665, 6.221], [7.144, 5.593, 5.417], [2.264, 9.379, 8.792], [9.753, 3.534, 13.626], [2.872, 6.86, 6.036], [5.365, 10.351, 8.294], [4.626, 6.439, 9.777], [7.734, 9.245, 7.693], [3.195, 8.673, 11.199], [6.051, 6.814, 5.831], [2.687, 7.338, 13.522], [7.751, 3.126, 6.195], [7.889, 9.748, 11.591], [9.032, 0.389, 11.481], [8.414, 7.442, 16.811], [3.917, 9.139, 16.195], [1.903, 3.441, 7.28], [0.906, 5.534, 13.415], [0.908, 4.65, 6.758], [3.304, 0.954, 15.026], [3.755, 8.159, 12.637], [0.64, 10.018, 6.775], [0.274, 8.526, 6.284], [4.538, 0.976, 7.443], [1.764, 1.931, 9.963], [1.712, 7.989, 5.646], [6.768, 8.69, 19.033], [1.234, 1.078, 23.036], [2.631, 6.277, 25.01], [10.493, 2.747, 22.681], [10.604, 2.782, 24.804], [8.514, 4.941, 17.063], [2.632, 9.778, 25.013], [5.227, 2.826, 22.717], [5.422, 6.186, 22.692], [6.442, 3.785, 13.977], [2.617, 4.665, 21.619], [4.147, 9.445, 13.504], [4.098, 9.776, 26.41], [6.762, 1.033, 25.308], [7.878, 2.784, 25.011], [5.35, 6.282, 24.826], [6.762, 8.031, 25.309], [5.635, 7.586, 20.969], [5.393, 1.03, 26.783], [6.67, 2.804, 21.265], [8.208, 4.533, 26.827], [10.377, 9.959, 22.601], [9.348, 4.849, 19.782], [4.125, 4.498, 23.004], [7.875, 9.783, 25.014], [9.184, 2.603, 20.786], [4.098, 2.776, 26.41], [9.355, 2.782, 26.391], [10.647, 8.032, 26.758], [8.206, 1.034, 26.826], [10.603, 6.281, 24.803], [4.097, 6.276, 26.408], [5.35, 9.782, 24.827], [10.279, 2.078, 15.792], [10.596, 9.44, 19.226], [2.95, 8.026, 26.827], [6.493, 1.098, 23.175], [2.95, 4.527, 26.826], [5.393, 8.028, 26.784], [1.518, 1.027, 25.291], [1.918, 2.504, 17.688], [7.909, 8.161, 20.926], [1.518, 4.526, 25.289], [3.953, 1.109, 23.045], [2.949, 1.026, 26.831], [10.029, 6.386, 22.768], [9.355, 6.28, 26.391], [7.816, 4.47, 21.244], [7.516, 6.314, 19.39], [10.648, 4.528, 26.759], [1.259, 8.082, 23.062], [10.645, 1.031, 26.759], [5.393, 4.53, 26.785], [0.967, 6.165, 21.413], [5.351, 2.783, 24.828], [3.453, 9.254, 22.199], [7.363, 0.972, 19.255], [5.332, 9.848, 22.724], [6.168, 8.011, 23.286], [2.632, 2.775, 25.013], [9.456, 6.411, 18.241], [1.517, 8.028, 25.289], [9.354, 9.781, 26.391], [7.741, 1.057, 21.306], [7.877, 6.282, 25.012], [9.299, 4.418, 22.69], [1.379, 4.263, 23.182], [8.208, 8.031, 26.825], [6.762, 4.532, 25.309], [10.603, 9.781, 24.804], [3.671, 2.847, 21.222], [8.03, 6.373, 21.92], [1.071, 3.281, 20.779], [9.189, 1.116, 22.834], [7.631, 10.142, 16.877], [2.576, 5.257, 17.781], [9.164, 5.607, 12.046], [5.948, 3.088, 12.396], [1.091, 1.074, 16.88], [2.975, 7.168, 17.904], [10.324, 3.29, 19.329], [6.33, 10.339, 18.225], [4.216, 2.442, 12.952], [0.346, 7.909, 17.762], [7.635, 6.084, 15.788], [1.106, 9.592, 20.966], [6.951, 10.046, 12.847], [10.302, 0.706, 18.233], [6.616, 4.519, 23.151], [3.586, 2.961, 14.702], [7.449, 9.73, 14.847], [3.069, 5.22, 19.622], [0.173, 0.997, 13.399], [6.782, 8.008, 14.828], [2.326, 7.909, 21.4], [5.798, 0.201, 15.113], [0.736, 5.158, 18.191], [5.176, 4.59, 11.5], [5.661, 6.542, 19.408], [1.746, 2.933, 14.283], [1.905, 6.202, 15.802], [9.239, 10.112, 20.71], [2.062, 8.422, 16.745], [3.168, 0.965, 21.298], [4.905, 10.932, 20.781], [5.727, 5.133, 20.732], [9.237, 8.28, 22.646], [3.444, 6.555, 22.21], [6.973, 9.754, 21.606]]}, "run_times": ["melt and quench of 2 cells with the learned potential PET-MAD, 64 runs (180 atoms): 2,871 to 10,060 s each on 4 vCPUs (AMD EPYC, Intel Xeon).", "r²SCAN relaxation, 128 runs (180 atoms): 181 to 1,734 s each on 16 vCPUs (AMD EPYC, Intel Xeon).", "HSE06 single point, 4 runs (180 atoms): 1,315 to 2,470 s each on 16 vCPUs (Intel Xeon)."]}